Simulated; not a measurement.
{"formula": "Cs3CeU2S6", "space_group": "C2/m", "property": "effective masses", "method": {"name": "r²SCAN+rVV10 without spin–orbit coupling or phonons, as the bare bands' conductivity masses, averaged over each edge's carriers at 300 K", "program": "The DFT code and BoltzTraP2 26.3.1", "known_error": "We have no test on magnets or on bands as narrow as its holes', whose masses depend strongly on the functional, and whose real carriers often hop as small polarons."}, "notes": ["A carrier's mass is the harmonic mean over directions.", "The distance to the next band is the least at one k-point, among the states within 0.1 eV of the edge.", "The moments are held in their order, which a real crystal may have lost at 300 K. Another order, even of nearly the same energy, can halve or double a heavy mass.", "Values are capped at 50 mₑ. A heavier mass is only rough, and the interpolation's noise can make it far too light.", "In reality an actinide's 5f bands are much changed by spin–orbit coupling and by correlation, which are left out, so the figures for any edge that is made of them are only a rough guide.", "The remaining notes are on the crystal's structure and ground state.", "r²SCAN leaves the 4f electron of trivalent Ce at the Fermi level, which can make an insulator a metal. A partly filled 4f shell has several states in r²SCAN, and a calculation can end in one that is up to 0.1 eV per atom above the lowest.", "A partly filled 5f shell has several states in r²SCAN, and a calculation can end in one that is up to 0.1 eV per atom above the lowest, with another gap and another ranking of the magnetic orders.", "The ground state's moments on uranium are the spins alone, without the orbital moments that spin–orbit coupling brings. The real moments on uranium, and their order, may be quite different, or they may vanish.", "r²SCAN puts the filled 5f levels of uranium too high and the empty ones too low, so the real gap may be much wider than r²SCAN's.", "With spin–orbit coupling a gap in r²SCAN+rVV10 is usually too narrow, so it needn't be nearer the real one than the gap without.", "r²SCAN+rVV10 can choose the wrong magnetic order, or give one to a crystal that really has none."], "caution": "Some of these results are doubtful; see the notes after them.", "values": {"electron_mass_mₑ": 0.47, "electron_masses_by_direction_mₑ": {"along b": 0.39, "along a": 0.43, "normal to the ab plane": 0.63}, "electron_density_of_states_mass_mₑ": 1.1, "effective_density_of_conduction_states_at_300_K_per_cm3": 2.9e+19, "distance_to_the_next_conduction_band_of_its_spin_eV": 0.27, "hole_mass_mₑ": 4.7, "hole_masses_by_direction_mₑ": {"along b": 1.6, "at 6° from a": "over 50", "at 6° from the normal to the ab plane": "over 50"}, "hole_density_of_states_mass_mₑ": 9.6, "effective_density_of_valence_states_at_300_K_per_cm3": 7.5e+20, "distance_to_the_next_valence_band_of_its_spin_eV": 0.0}, "structure": {"cell": {"a": 7.275, "b": 12.597, "c": 8.421, "beta": 106.73}, "sites": [["Cs", "2a", 0, 0, 0], ["Cs", "4g", 0, 0.3349, 0], ["Ce", "2d", 0, 0.5, 0.5], ["U", "4h", 0, 0.1665, 0.5], ["S", "4i", 0.225, 0, 0.6874], ["S", "8j", 0.2314, 0.3312, 0.6878]], "relaxed_in": "r²SCAN+rVV10", "starting_structure": "a calculated one from the Alexandria database"}, "ground_state": {"method": "r²SCAN+rVV10", "program": "dft", "energy_above_hull_meV_per_atom": 6, "magnetic_order": "antiferromagnetic"}, "notes_on_the_results": {"notes": ["Spin–orbit coupling, which is left out, takes much of r²SCAN+rVV10's gap, so the real masses may be far from these, and even several times lighter.", "Holes: 1.60 mₑ along b, 85 at 6° from a and 330 at 6° from the normal to the ab plane, with a harmonic mean of 4.69. Their density-of-states mass, with all bands and valleys, is 9.64 mₑ. At the edge's own wavevector, the next band of its spin lies 0.11 eV lower. Among the states within 0.1 eV of the edge, that vertical distance falls to zero.", "The gap of these bands, 0.10 eV, is well under HSE06's, 0.88, so their edges may be other states than the real ones, or have other shapes.", "The conduction band may be cerium's 4f, which r²SCAN misplaces.", "The magnetic cell is twice as large as the crystal's primitive cell. That folds the bands, so the next band can be the same one, brought from another wavevector."]}, "run_times": {"this_property": ["r²SCAN+rVV10 single point with band energies, 7 runs (24 atoms, 147 k-points, spin-polarised): from 2.9 min (bands at 27 k-points) to 16 min (bands at 260 k-points) on 16 vCPUs, summing to 75 min.", "BoltzTraP2, band interpolation and Boltzmann transport (24 atoms, 22 bands, 708 irreducible k-points): 16 s on 4 vCPUs (AMD EPYC).", "Together these used 20 vCPU-hours."]}}